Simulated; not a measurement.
{"property": "capture of carriers at a defect's level", "host": "wurtzite GaN", "formula": "GaN", "space_group": "P6_3mc", "defect": "Ge on a site of N", "symbol": "Ge_N", "level": "(+4/+3)", "series": ["Capture at the levels of Ge_N in wurtzite GaN", "Capture at the (+4/+3) level of Ge_N in wurtzite GaN, alone and with a neighbouring defect", "Capture at the (+4/+3) level of defects on a site of N in wurtzite GaN", "Capture at the (+4/+3) level of Ge on an anion's site, in several hosts"], "method": "Every value is calculated by DFT, and not measured, in our plane-wave PAW DFT code. Each is under its method's name: the screened hybrid HSE06; DD-r²SCAN, which is r²SCAN with a share of 1/ε∞ = 0.184 of unscreened exact exchange; the middle-range hybrid HISS; or plain r²SCAN, whose gap is too narrow. The cell has 156 sites, on r²SCAN's lattice, with one mean-value k-point and smooth cutoffs centred on 480 eV (HSE06 and HISS) and 510 eV (DD-r²SCAN and r²SCAN). Each charge's start came from a search of many sites, shapes and spins in r²SCAN and HSE06. HSE06 relaxed those starts. To find two states that a downhill path joins, one charge's structure is then given the other charge and relaxed. Each method relaxed both states at those spins, and followed each along the line through the minima, with closed shells kept unpolarised. Lower electronic states were searched for at both minima's structures, and not at the other points. The points take a looser SCF tolerance than the default, which moved a test's energy by under 0.2 meV. Where the carrier leaves its orbital on the defect, the difference of the two curves is extended as a straight line. Levels have Kumagai and Oba's correction (Phys. Rev. B 89, 195205), and count from that method's own band edges. The ions beyond the cell are added, as a second vibration that a point charge displaces, to the relaxation energies, Huang–Rhys factors, light, barriers and cross-sections. Cross-sections follow Alkauskas, Yan and Van de Walle (Phys. Rev. B 90, 075202), on each method's anharmonic curves. All take HSE06's electron–phonon coupling with the bands within 26 meV of the edge, uncorrected for the cell's charge, and a point charge's Sommerfeld factor at HSE06's harmonic mean mass. That analysis is by our own code. There is no spin–orbit coupling, dispersion term, vibrational entropy or narrowing of the gap by vibrations.", "lab_check": {"result": "This kind missed most of the marks that were set before it was compared with measurements. Only its levels passed. The figures are HSE06's, mostly for Si, Ge and GaN, and no gate oxide or silicon nitride was checked.", "levels": "Passed in HSE06 and DD-r²SCAN, and missed in the other two. 55 of 57 were found, and missed by 0.13 eV on average (10% of the gap), and by up to 0.67. DD-r²SCAN's missed by 0.13, HISS's by 0.18 and r²SCAN's by 0.28. Differences within a host missed by 0.14 eV, which is 90% of their mean size, though those over 0.2 eV had the right sign in 93% of pairs. The only three in oxides (Ga₂O₃ and ZnO) were all about 0.4 eV too shallow (34 to 71% of their depth). HSE06's gaps of GaN and AlN are 8% too narrow, and the other hybrids' 5 to 16% too wide. Oxides' gaps may be further off.", "relaxation_energies": "Missed. 20 were too large by 0.17 eV on average (53% of the measured mean), as an offset and not a factor, and the other hybrids' were larger still. In GaN about 0.07 eV of that comes from how the measured ones are defined. Changes within a host were good to 28%, and those over 0.1 eV had the right sign in 96% of pairs. Ten phonon energies were 37% too low, largely as they leave out the ions beyond the cell.", "light": "Missed. All 16 energies were too low, by 0.45 eV on average (17%; DD-r²SCAN's missed by 12% and HISS's by 11%) and by up to 1.3 in ZnO, though changes over 0.2 eV within a host all had the right sign. Ten widths in GaN were within 11% on average, but their order was unreliable.", "cross_sections": "Missed badly. 30 of 44 got a value. The 16 that release under three times their relaxation energy were off by a median factor of 10, and by up to 10⁵. The other 14 were off by a median factor of about 6,000, and by up to 10¹⁰ or more, nearly all too low, as were all 7 at attractive centres.", "barriers": "Missed. The cross-sections' own had a value for only 11, which missed by 0.02 eV on average, or as much as their size. Of the 16 classical barriers on the curves, 8 were under 0.1 eV, and the rest were 0.12 to 2.3 eV. So a high barrier or a small cross-section here doesn't show that the real capture is slow."}, "known_error": "A random sample, of 69 levels of 25 defects, was repeated in HSE06 in a cell about twice as large, at one k-point. In gaps over 2 eV the levels moved by 0.3% of the gap on average, the relaxation energies by 1.5% of their mean and the barriers by 5% of theirs. In narrower gaps those were 1.3%, 7% and 27%, the last mostly in a few cases. Cross-sections typically moved under twofold, but at worst by over 10⁵ (in Ge). By the later, fuller set of those repeats, about one in nine distances between the minima, and one in seven Huang–Rhys factors, moved by 10% or more. Searching 26 crossings in all coordinates changed their barriers by about 20% of their mean, and lowered 5 by over 0.1 eV. In a small cell, VASP's HSE06 repeated 172 sums of the two relaxation energies to 0.3% of their mean in the wider gaps, and to 0.5% in the narrower. In one more it ended in another electronic state, and was 55% higher. A barrier that rests on an extended curve is rough. Searching 47 defects again, with three times the random moves, found a state that was over 0.1 eV lower at 5 of their 154 stable charges (3%), all in oxides.", "definitions": "Q is the mass-weighted distance along the straight line from the higher charge's minimum (x = 0) to the lower's (x = 1). A charge's relaxation energy is its energy at the other's structure above its own minimum. Its phonon energy is from the cell's curvature along Q about that minimum, and its Huang–Rhys factor counts the phonons in its relaxation. A barrier on the curves is the least classical energy at which the two states meet, with the carrier at its band's edge. Tunnelling or a crossing off the line can make a real activation energy far lower, and a repulsive centre's field adds to it. Marcus's is (released − λ)²/4λ, for the mean relaxation energy λ, where the two are within twofold. A capture is inverted if it releases more than the final charge's relaxation energy. Light's energies are vertical ones, between the level and that band's edge. They're given where they lie in the gap and both charges keep the carrier on the defect, and don't show that it glows. A width is at half height, for a Gaussian. It takes one vibration along the line for all those in the cell, and so is narrower than they would give wherever soft and stiff ones both take part. A cross-section is for direct capture by many phonons alone, into one final structure, and is the coefficient over √(3kT/m), with the density-of-states mass. It leaves out capture through excited or hydrogen-like states, other vibrations, Auger capture and light, so a real one can be far larger. The carrier is taken to be in its band, though many oxides trap holes by themselves. A host's atom between the sites, with an empty site beside it, has sometimes just swung aside by about 1 Å, with its bonds whole. A small v is a vacancy.", "notes_with_values_in_HSE06_unless_they_name_another_method": ["Some of these results are doubtful; see the notes after them."], "band_gap_eV": {"HSE06": 3.21, "DD-r²SCAN": 3.69, "HISS": 4.06, "r²SCAN": 2.36}, "level_above_valence_band_eV": {"HSE06": 0.29, "DD-r²SCAN": 0.41, "HISS": 0.61, "r²SCAN": -0.34}, "distance_between_the_minima_u½Å": {"HSE06": 7.11, "DD-r²SCAN": 7.09, "HISS": 7.14, "r²SCAN": 6.91}, "longest_move_of_an_atom_Å": {"HSE06": 0.71, "DD-r²SCAN": 0.71, "HISS": 0.72, "r²SCAN": 0.69}, "part_of_each_relaxation_energy_from_ions_beyond_the_cell_eV": 0.14, "states": [{"charge": 4, "net_spin_μB": 1, "structure_in_HSE06": "One Ge lies between the sites, with 2 N at 1.96 to 2.10 Å and 4 Ga at 2.33 to 2.71 Å. A 4-fold site of N is empty, 1.14 Å from the Ge. Of the host's other atoms, these have drawn together: Ga–Ga from 3.18 to 2.63 Å, Ga–N from 3.23 to 2.14 Å and Ga–Ga from 3.18 to 2.65 Å. Of the host's other atoms, these have drawn apart: Ga–N from 1.95 to 2.62 Å.", "relaxation_energy_eV": {"HSE06": 0.82, "DD-r²SCAN": 0.82, "HISS": 0.95, "r²SCAN": 0.59}, "phonon_energy_meV": {"HSE06": 20, "DD-r²SCAN": 20, "HISS": 22, "r²SCAN": 18}, "Huang_Rhys_factor": {"HSE06": 35.0, "DD-r²SCAN": 34.0, "HISS": 38.0, "r²SCAN": 26.0}}, {"charge": 3, "net_spin_μB": 2, "structure_in_HSE06": "One Ge lies 0.61 Å from a 4-fold site of N, with 1 N at 2.00 Å and 4 Ga at 2.37 to 2.56 Å. Of the host's other atoms, these have drawn together: Ga–Ga from 3.18 to 2.63 Å, Ga–N from 3.23 to 2.11 Å and Ga–Ga from 3.18 to 2.63 Å. Of the host's other atoms, these have drawn apart: Ga–N from 1.95 to 2.93 Å.", "relaxation_energy_eV": {"HSE06": 1.86, "DD-r²SCAN": 1.97, "HISS": 2.11, "r²SCAN": 1.79}, "phonon_energy_meV": {"HSE06": 22, "DD-r²SCAN": 22, "HISS": 23, "r²SCAN": 22}, "Huang_Rhys_factor": {"HSE06": 81.0, "DD-r²SCAN": 84.0, "HISS": 87.0, "r²SCAN": 78.0}}], "electron_capture": {"reaction": "Ge_N(+4) + e⁻ → Ge_N(+3)", "centre": "attractive", "energy_released_eV": {"HSE06": 2.93, "DD-r²SCAN": 3.28, "HISS": 3.45, "r²SCAN": 2.71}, "barrier_rests_on_an_extended_curve_in": "HSE06, DD-r²SCAN, HISS and r²SCAN", "emitted_light_eV": {"HSE06": 1.07, "DD-r²SCAN": 1.31, "HISS": 1.34, "r²SCAN": 0.92}, "its_width_at_0_K_eV": {"HSE06": 0.38, "DD-r²SCAN": 0.39, "HISS": 0.4, "r²SCAN": 0.39}, "doubts_on_the_cross_section": "With the coupling at Ge_N(+4) instead, HSE06 gives 3e-17 cm². An attractive centre often captures much faster through its hydrogen-like states.", "direct_multiphonon_cross_section_at_300_K_cm²": {"HSE06": 2.9e-19, "DD-r²SCAN": 6.3e-21, "HISS": 4.1e-21, "r²SCAN": 6.7e-18}, "its_range_among_the_hybrids_in_decades": 1.8, "in_HSE06": {"coupling_eV_per_u½Å": 0.0026, "coupling_taken_at": "Ge_N(+3)", "Sommerfeld_factor_at_300_K": 29.0, "coefficient_at_300_K_cm³_per_s": 7.4e-12, "cross_section_cm²": {"150 K": 1e-19, "450 K": 8.5e-19}, "its_activation_energy_near_300_K_eV": 0.06}}, "hole_capture": {"reaction": "Ge_N(+3) + h⁺ → Ge_N(+4)", "centre": "repulsive", "energy_released_eV": {"HSE06": 0.29, "DD-r²SCAN": 0.41, "HISS": 0.61, "r²SCAN": -0.34}, "barrier_on_the_curves_eV": {"HISS": 0.08}, "absorbed_light_that_frees_the_carrier_eV": {"HSE06": 2.15, "DD-r²SCAN": 2.38, "HISS": 2.72, "r²SCAN": 1.45}, "doubts_on_the_cross_section": "The coupling is that of one of several orbitals of nearly the same energy, so the carrier's own may differ. A point charge overstates the repulsion of so heavy or weakly screened a carrier.", "direct_multiphonon_cross_section_at_300_K_cm²": {"HSE06": 2.3e-23, "DD-r²SCAN": 4.2e-22, "HISS": 2.2e-21, "r²SCAN": "under 1e-24"}, "its_range_among_the_hybrids_in_decades": 2.0, "in_HSE06": {"coupling_eV_per_u½Å": 0.011, "coupling_taken_at": "Ge_N(+4)", "Sommerfeld_factor_at_300_K": 1.5e-06, "coefficient_at_300_K_cm³_per_s": 2.3e-16, "cross_section_cm²": {"150 K": "under 1e-24", "450 K": 1.1e-21}, "its_activation_energy_near_300_K_eV": 0.28}}, "agreement_between_methods": {"the_level_lies": {"in the gap's lower half": "HSE06, DD-r²SCAN and HISS", "outside the gap": "r²SCAN"}, "the_lower_barrier_on_the_curves_is": {"the hole's": "HSE06, DD-r²SCAN and HISS", "the electron's": "r²SCAN"}, "the_electron's_capture_is": {"inverted": "HSE06, DD-r²SCAN, HISS and r²SCAN"}, "the_hole's_capture_is": {"not inverted": "HSE06, DD-r²SCAN, HISS and r²SCAN"}, "range_of_λ_among_the_hybrids_as_percent_of_its_mean": 13}, "atoms_in_HSE06": {"orbital_that_takes_the_carrier": "By Löwdin's projections at x = 0.5 and one k-point, which can make like atoms differ, it has 43% on Ge1 (mostly p), 11% on N2 (mostly p) and 10% on Ga1 (mostly p), and 4% on the half of the atoms that is furthest from the defect.", "bonds_and_near_distances_that_change_most_Å_from_+4_to_+3": ["N2–Ge1 2.099 → 3.038", "Ga1–Ge1 3.280 → 2.558", "Ga4–Ge1 2.715 → 3.202", "Ga5–N2 2.185 → 1.943", "Ga3–N2 2.022 → 1.912", "Ga4–N2 2.040 → 1.949"], "columns": "atom | place at x = 0, in Å from the defect's middle | move to x = 1, in Å | moments at x = 0 and 1, in μB | Bader charges likewise", "nearest_atoms": ["Ge1 | 0.49 0.03 -0.29 | -0.66 -0.25 0.10 | 0.39 0.79 | 0.59 0.19", "N1 | 0.99 -0.86 -1.97 | -0.10 0.04 0.19 | 0.02 0.02 | -1.65 -1.61", "N2 | 2.51 -0.01 0.28 | 0.30 -0.02 0.09 | 0.03 0.08 | -1.65 -1.65", "Ga1 | -2.30 -1.10 1.02 | 0.02 0.00 -0.05 | 0.02 0.11 | 1.58 1.51", "Ga2 | -0.48 2.10 0.99 | 0.03 -0.05 -0.02 | 0.03 0.12 | 1.55 1.51", "Ga3 | 1.44 -1.40 1.29 | 0.08 0.21 -0.11 | 0.12 0.15 | 1.46 1.47", "Ga4 | 2.78 0.01 -1.74 | -0.08 -0.01 0.16 | 0.01 0.01 | 1.69 1.70", "N3 | 1.14 2.78 0.28 | 0.03 -0.03 0.00 | 0.06 0.07 | -1.65 -1.66", "N4 | -2.06 -2.81 0.27 | -0.04 -0.05 0.00 | 0.01 0.07 | -1.66 -1.66", "Ga5 | 4.34 -0.99 0.95 | 0.06 0.02 0.02 | 0.00 0.01 | 1.67 1.69"]}, "curves_in_HSE06": {"columns": "x | Q in u½Å | the cell's energy in eV above its own minimum, of Ge_N(+4) | of Ge_N(+3). Brackets mark a point that the curve leaves out, as one charge's electrons are changing their state there or before it, and a dash one that wasn't obtained.", "points": ["-0.62 | -4.40 | 2.684 | –", "-0.51 | -3.61 | 1.464 | –", "-0.37 | -2.66 | 0.621 | –", "-0.31 | -2.18 | 0.372 | (2.470)", "0.00 | 0.00 | 0.000 | 1.718", "0.17 | 1.19 | 0.048 | 1.292", "0.33 | 2.37 | 0.146 | 0.892", "0.50 | 3.56 | 0.259 | 0.542", "0.67 | 4.74 | 0.377 | 0.261", "0.83 | 5.92 | 0.511 | 0.071", "1.00 | 7.11 | 0.679 | 0.000", "1.24 | 8.81 | (0.992) | 0.182", "1.43 | 10.13 | – | 0.640", "1.60 | 11.40 | – | 1.444", "1.77 | 12.61 | – | 2.653"]}, "host_crystal": {"primitive_cell_Å": ["3.1839 0.0000 0.0000", "-1.5920 2.7574 0.0000", "0.0000 0.0000 5.1846"], "supercell_matrix": [[3, -1, 1], [-2, -3, 2], [1, -2, -2]], "nearest_image_Å": 12.6, "means_over_directions_in_r²SCAN": {"optical_permittivity": 5.43, "static_permittivity": 9.95, "mean_longitudinal_optical_phonon_meV": 91}, "masses_of_one_band_and_valley_in_HSE06": {"electron": {"density_of_states": 0.2, "harmonic_mean": 0.2}, "hole": {"density_of_states": 1.4, "harmonic_mean": 0.51}}}, "notes_on_the_results": {"notes_with_values_in_HSE06_unless_they_name_another_method": ["This Ge_N(+4) lies 0.04 eV above the lowest that was found at that charge. The level between the two charges' lowest states is at 0.33 eV from the valence band's edge.", "In Ge_N(+4), Ge has left its site.", "Ge_N(+4) is never the lowest charge (a negative U), by at least 0.01 eV: +5 and +2 are equal at 0.29 eV from the valence band's edge.", "Ge_N(+3) is never the lowest charge (a negative U), by at least 0.05 eV: +5 and +2 are equal at 0.29 eV from the valence band's edge.", "The search for starts, in HSE06 or r²SCAN, met a state well under its own lowest Ge_N(+3), at this charge or another, in which the host had rearranged further or another defect had formed. That state wasn't taken as a start.", "In the search for starts Ge_N(+3) had another spin within 0.1 eV, so its spin is undecided.", "At the other charge's structure Ge_N(+3) has a lower electronic state than the one whose values are given: by 0.93 eV in HSE06 (net spin 0 μB), 1.05 eV in HISS (net spin 0 μB) and 0.80 eV in r²SCAN (net spin 0 μB).", "In HSE06, DD-r²SCAN, HISS and r²SCAN an atom moves by over 0.6 Å, so one straight vibration describes the change only roughly.", "In r²SCAN the level lies outside the gap, so one of the two charges would give up its carrier to a band."]}, "run_times": ["HSE06 relaxation and search for lower electronic states in our DFT code, 3 runs (156 atoms): 23 to 35 s each on one H100.", "HSE06 in our DFT code: both charges' relaxations, the points of both curves, and the searches for lower electronic states (156 atoms): 199 s on one H100.", "HSE06 relaxation of the perfect supercell, and band edges in the primitive cell, in our DFT code (156 atoms): 19 s on one H200.", "HSE06 electron–phonon couplings with the band edges in our DFT code (156 atoms): 148 s on one H100.", "DD-r²SCAN in our DFT code: both charges' relaxations, the points of both curves, and the searches for lower electronic states (156 atoms): 256 s on one H100.", "DD-r²SCAN relaxation of the perfect supercell, and band edges in the primitive cell, in our DFT code (156 atoms): 17 s on one H200.", "HISS in our DFT code: both charges' relaxations, the points of both curves, and the searches for lower electronic states (156 atoms): 280 s on one H100.", "HISS relaxation of the perfect supercell, and band edges in the primitive cell, in our DFT code (156 atoms): 28 s on one H200.", "r²SCAN in our DFT code: both charges' relaxations, the points of both curves, and the searches for lower electronic states (156 atoms): 1,184 s on 32 vCPUs (AMD EPYC 9755).", "r²SCAN relaxation of the perfect supercell, and band edges in the primitive cell, in our DFT code (156 atoms): 12 s on one H200."]}